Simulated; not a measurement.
{"formula": "C7H3Cl2NO4", "space_group": "P-1", "property": "electric field gradients and quadrupole couplings", "method": {"name": "r²SCAN+rVV10", "program": "dft", "known_error": "In our tests on 74 crystals, 83 quadrupole couplings of various elements lay typically 10% from the measured ones, and within 25% four times in five, though small ones can be far off."}, "notes": ["The gradients are for atoms at rest. Vzz is the tensor's principal value of largest size. A coupling is the size of eQVzz/h, for the isotope's tabulated quadrupole moment Q (Stone, IAEA, INDC(NDS)-0833, 2021). A site's number counts its element's sites in the structure's order.", "Our tests had no ²H, and no ¹⁴N in a molecule. Where water or a CH₃, NH₃ or NH₄ group turns, a measured coupling is an average, and can be far smaller.", "The remaining notes are on the crystal's structure and ground state.", "In a crystal of molecules, the gap in r²SCAN+rVV10 was typically 35 to 45% narrower than by G₀W₀ in our tests."], "values": {"sites": {"C1": {"Vzz_1e21_V_per_m2": 3.57, "asymmetry": 0.56}, "C2": {"Vzz_1e21_V_per_m2": 1.67, "asymmetry": 0.24}, "C3": {"Vzz_1e21_V_per_m2": 2.86, "asymmetry": 0.42}, "C4": {"Vzz_1e21_V_per_m2": -2.98, "asymmetry": 0.55}, "C5": {"Vzz_1e21_V_per_m2": -3.3, "asymmetry": 0.47}, "C6": {"Vzz_1e21_V_per_m2": -2.64, "asymmetry": 0.77}, "C7": {"Vzz_1e21_V_per_m2": 2.61, "asymmetry": 0.29}, "H1": {"Vzz_1e21_V_per_m2": 2.76, "asymmetry": 0.07, "isotope": "2H", "quadrupole_coupling_size_MHz": 0.191, "highest_NQR_line_MHz": 0.146}, "H2": {"Vzz_1e21_V_per_m2": 2.29, "asymmetry": 0.16, "isotope": "2H", "quadrupole_coupling_size_MHz": 0.158, "highest_NQR_line_MHz": 0.125}, "H3": {"Vzz_1e21_V_per_m2": 2.83, "asymmetry": 0.06, "isotope": "2H", "quadrupole_coupling_size_MHz": 0.195, "highest_NQR_line_MHz": 0.149}, "O1": {"Vzz_1e21_V_per_m2": 12.3, "asymmetry": 0.17, "isotope": "17O", "quadrupole_coupling_size_MHz": 7.64, "highest_NQR_line_MHz": 2.28}, "O2": {"Vzz_1e21_V_per_m2": -12.9, "asymmetry": 0.33, "isotope": "17O", "quadrupole_coupling_size_MHz": 7.97, "highest_NQR_line_MHz": 2.34}, "O3": {"Vzz_1e21_V_per_m2": -21.8, "asymmetry": 0.66, "isotope": "17O", "quadrupole_coupling_size_MHz": 13.5, "highest_NQR_line_MHz": 3.78}, "O4": {"Vzz_1e21_V_per_m2": -22.2, "asymmetry": 0.65, "isotope": "17O", "quadrupole_coupling_size_MHz": 13.7, "highest_NQR_line_MHz": 3.85}, "N": {"Vzz_1e21_V_per_m2": -2.05, "asymmetry": 0.17, "isotope": "14N", "quadrupole_coupling_size_MHz": 1.01, "highest_NQR_line_MHz": 0.801}, "Cl1": {"Vzz_1e21_V_per_m2": 36.2, "asymmetry": 0.13, "Vzz_axis": "towards a neighbouring C", "isotope": "35Cl", "quadrupole_coupling_size_MHz": 71.5, "highest_NQR_line_MHz": 35.8}, "Cl2": {"Vzz_1e21_V_per_m2": 37.0, "asymmetry": 0.14, "Vzz_axis": "towards a neighbouring C", "isotope": "35Cl", "quadrupole_coupling_size_MHz": 73.1, "highest_NQR_line_MHz": 36.7}}}, "structure": {"cell": {"a": 4.53, "b": 7.388, "c": 12.889, "alpha": 95.92, "beta": 95.94, "gamma": 99.59}, "sites": [["C", "2i", 0.0297, 0.3358, 0.3829], ["C", "2i", 0.0469, 0.1925, 0.2932], ["C", "2i", 0.0687, 0.1316, 0.7815], ["C", "2i", 0.1001, 0.989, 0.7065], ["C", "2i", 0.117, 0.9088, 0.1416], ["C", "2i", 0.2249, 0.2251, 0.213], ["C", "2i", 0.2658, 0.0872, 0.1375], ["H", "2i", 0.1856, 0.2713, 0.7797], ["H", "2i", 0.2194, 0.5039, 0.5608], ["H", "2i", 0.4079, 0.1209, 0.0772], ["O", "2i", 0.2108, 0.5898, 0.6267], ["O", "2i", 0.2221, 0.364, 0.4594], ["O", "2i", 0.2983, 0.5398, 0.2599], ["O", "2i", 0.4337, 0.5647, 0.8544], ["N", "2i", 0.3744, 0.4138, 0.2056], ["Cl", "2i", 0.1669, 0.7339, 0.049], ["Cl", "2i", 0.3222, 0.0412, 0.609]], "relaxed_in": "r²SCAN+rVV10", "starting_structure": "a measured one from the Crystallography Open Database"}, "ground_state": {"method": "r²SCAN+rVV10", "program": "dft", "energy_above_hull_meV_per_atom": 394, "magnetic_order": "none"}, "notes_on_the_results": {"notes": ["By Löwdin's projections, Cl1's p orbital along the axis of Vzz holds 1.25 electrons, and the two across it 1.93 each on average; Cl2's p orbital along the axis of Vzz holds 1.25 electrons, and the two across it 1.93 each on average. These counts move charge from anions to cations, so they compare only between sites with like neighbours, and to about 0.03 electron. In our tests such counts followed large changes of a gradient, but not always those of about 10%.", "The remaining notes are on the crystal's structure and ground state.", "Its volume ends 7% smaller than in the measured structure from which it began. The calculation leaves out thermal and zero-point expansion."]}, "run_times": {"this_property": ["r²SCAN+rVV10 single point with electric field gradients (34 atoms, 112 k-points): 21 s on 16 vCPUs (AMD EPYC).", "r²SCAN+rVV10 single point (34 atoms, 112 k-points): 27 s on 16 vCPUs (AMD EPYC).", "Together these used 13 vCPU-minutes."]}}